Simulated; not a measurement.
{"formula": "Ti5TaNb2", "space_group": "Cm", "property": "magnetic ground state among collinear orders", "method": {"name": "r²SCAN", "program": "dft", "known_error": "On metals with no moment on V to Ni or in an f shell in our tests, it told rightly whether a magnet has a net moment or is an antiferromagnet in 4 of 7, gave moments to 7 of 18 that have no magnetic order, and made weak magnets' moments several times too large. Its competing phases and elements may have used any of our builds. Put on one zero, their energies agreed within 0.13 meV per atom in nine of ten, but about one magnetic run in fifty ended in another state."}, "notes": ["The values leave out spin–orbit coupling."], "values": {"magnetic_order": "none", "kind_of_order_is_decided_in_this_method": true, "net_moment_μB_per_formula_unit": 0.0}, "structure": {"cell": {"a": 8.789, "b": 6.719, "c": 6.426, "beta": 132.47}, "sites": [["Ti", "2a", 0, 0, 0], ["Ti", "4b", 0.2018, 0.2518, 0.9052], ["Ti", "4b", 0.2447, 0.2526, 0.4882], ["Ta", "2a", 0.4516, 0, 0.4028], ["Nb", "2a", 0.4889, 0, 0.9849], ["Nb", "2a", 0.9596, 0, 0.4133]], "relaxed_in": "r²SCAN", "starting_structure": "a calculated one from the Alexandria database"}, "ground_state": {"method": "r²SCAN", "program": "dft", "energy_above_hull_meV_per_atom": 92}, "notes_on_the_results": {"notes": ["No lower state came from starting with parallel or opposed spins."]}}